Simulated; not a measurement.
{"formula": "Sr2LaIr9", "space_group": "R-3m", "property": "Mössbauer parameters", "of": {"nucleus": "193Ir"}, "method": {"name": "r²SCAN", "program": "dft", "known_error": "These runs use's own PAW data, which differ from the ground state's."}, "notes": ["Spin–orbit coupling is left out, which can move the gradients at and beside Ir. In our tests it moved some heavy elements' by next to nothing, and Bi's in Bi₂Se₃ by over half."], "caution": "The crystal's structure or ground state is in some doubt; see the notes after the results.", "values": {"sites": {"Ir1": {"isomer_shift_mm_per_s": 1.05, "quadrupole_splitting_mm_per_s": -3.16, "Vzz_1e21_V_per_m2": -20.5, "asymmetry": 0, "Vzz_axis": "along c"}, "Ir2": {"isomer_shift_mm_per_s": 0.86, "quadrupole_splitting_mm_per_s": -3.25, "Vzz_1e21_V_per_m2": -21.1, "asymmetry": 0, "Vzz_axis": "along c"}, "Ir3": {"isomer_shift_mm_per_s": 1.09, "quadrupole_splitting_mm_per_s": -2.54, "Vzz_1e21_V_per_m2": -16.4, "asymmetry": 0.2, "Vzz_axis": "at 31° to its shortest bond (to Ir)"}}, "mean_isomer_shift_mm_per_s": 1.03}, "structure": {"cell": {"a": 5.408, "c": 26.387}, "sites": [["Sr", "6c", 0, 0, 0.1421], ["La", "3a", 0, 0, 0], ["Ir", "3b", 0, 0, 0.5], ["Ir", "6c", 0, 0, 0.3306], ["Ir", "18h", 0.1622, 0.8378, 0.4127]], "relaxed_in": "r²SCAN", "starting_structure": "a calculated one from the Alexandria database"}, "ground_state": {"method": "r²SCAN", "program": "dft", "energy_above_hull_meV_per_atom": 50, "magnetic_order": "none"}, "notes_on_the_results": {"notes": ["The parameters are for atoms at rest. Velocities are for the γ ray of 73 keV. The splitting has the sign of eQVzz, for the ground level's tabulated quadrupole moment Q of +751 mb (Stone, IAEA, INDC(NDS)-0833, 2021). A site's number counts its element's sites in the structure's order.", "By Löwdin's projections in the DFT code, Ir1's d orbitals hold 7.99 electrons, and dxy + dx²−y² − (dxz + dyz)/2 − dz² is +0.31, with z along the axis of Vzz; Ir2's d orbitals hold 7.90 electrons, and dxy + dx²−y² − (dxz + dyz)/2 − dz² is +0.31, with z along the axis of Vzz; Ir3's d orbitals hold 7.92 electrons, and dxy + dx²−y² − (dxz + dyz)/2 − dz² is +0.28, with z along the axis of Vzz. These counts move charge from anions to cations, so they compare only between sites with like neighbours, and to about 0.03 electron. A positive imbalance makes Vzz more positive, but uneven p orbitals, which aren't counted, often outweigh it.", "The isomer shift is against Ir metal, from the density at the nucleus by a straight line that is fitted to the measured shifts of 7 sites. So few sites make the known error itself unsure, and five of them are complex ions, which we calculated in salts of our own choice.", "The remaining notes are on the crystal's structure and ground state.", "Spin–orbit coupling takes the ground state's density of states at the Fermi level from 0.80 to 0.97 per eV per atom. So large a change may come from a sharp peak, and is then unreliable."]}, "run_times": {"this_property": ["r²SCAN single point with electric field gradients (12 atoms, 864 k-points): 65 s on 4 vCPUs (Intel Xeon).", "r²SCAN single point with electric field gradients on a coarser k-mesh as a check (12 atoms, 500 k-points): 19 s on 4 vCPUs (Intel Xeon).", "r²SCAN single point (12 atoms, 500 k-points): 40 s on 4 vCPUs (AMD EPYC).", "Together these used 8.3 vCPU-minutes."]}}